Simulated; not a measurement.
{"material": "amorphous SiO₂/largely crystalline HfO₂ with an oxide layer of 75% Ti and 25% Hg", "family": "dipole layers between amorphous silica and largely crystalline hafnia", "design": {"dopant": "Ti", "codopant": "Hg", "share": 25}, "added_cations_1e14_per_cm2": {"Hg": 1.81, "Ti": 5.44}, "method": "Learned potentials made this structure. NEP89 quenched the two films, and PET-MAD relaxed them, and then, with every mass set to 25 u, melted the middle of the stack at 5000 K, held it at 3200 K for 4.5 ps, cooled it to 1400 K in 9 ps and then to 100 K, and relaxed it. r²SCAN at 500 eV (PAW, Γ point, dipole correction) then relaxed it for up to 12 steps, towards 0.12 eV/Å. Atoms tagged 0 stayed where the potentials put them, and those tagged 2 moved as one body. The undoped stacks' and crystalline oxides' values were calculated beforehand in the DFT code, with the same PAW files. A threshold shift is the vacuum step of a blank, which is the same stack with a layer of HfO₂, less this stack's.", "check_against_measurements": "This method missed its check: for six elements, differences between mean shifts were 0.32 V off, where 0.25 was allowed and predicting no change gives 0.44. That supports a large change's direction, and not its size. The other quantities are unchecked. No measured shift was compared for Hg. Measured with Ti alone, in other stacks: about +0.25 V for 1 nm of its oxide (Maeng et al., Applied Physics Letters 96, 082905, 2010).", "limits": "There is no silicon channel, gate metal or fixed charge, and the layer was put at the interface by hand. The potentials have no explicit long-range electrostatics. PET-MAD's energies favour large dipoles more than r²SCAN's do, so it probably exaggerates differences between layers. The slab's free faces can set its gap. The melt's height is fixed by an assumed volume for each oxide, which the added thickness mostly repeats.", "note": "This is one small glass. Its step scatters from glass to glass by 0.6 to 1.2 V, depending on the layer, so only the mean of many is a prediction. A state's shares are as the DFT code divides it among the atoms, and another division would give other shares.", "zero_of_the_shifts": "The blank only adds HfO₂ to HfO₂, which should shift nothing, yet its vacuum step lies 0.26 ± 0.05 V from that of the stack with no layer, for an unknown cause. So the zero of these shifts is unsure by about that much, and those from the blank were mostly more negative than the measured ones.", "threshold_shift_of_all_cells_V": {"mean": -0.39, "standard_error": 0.068, "cells": 112, "mean_from_the_stack_with_no_layer": -0.12}, "r2SCAN": {"vacuum_step_hafnia_less_silica_eV": -0.417, "slab_gap_eV": 1.431, "highest_filled_state_shares": {"Si": 0.0, "O": 0.95, "Hf": 0.04, "Ti": 0.0, "Hg": 0.0}, "lowest_empty_state_shares": {"Si": 0.03, "O": 0.44, "Hf": 0.0, "Ti": 0.0, "Hg": 0.52}, "threshold_shift_V": -1.001, "largest_force_left_eV_per_angstrom": 1.424, "dopants": {"Hg": {"effective_coordination_number": 3.0, "oxygen_bond_angstrom": 2.204, "share_of_its_oxygens_on_Si": 0.83, "share_of_its_oxygens_on_Hf": 0.17}, "Ti": {"effective_coordination_number": 4.16, "oxygen_bond_angstrom": 1.841, "share_of_its_oxygens_on_Si": 0.33, "share_of_its_oxygens_on_Hf": 0.48}}, "Si_O_Si_bridges": 43, "oxygens_on_one_Si": 10, "O_O_bonds": 0}, "structure_from_the_learned_potentials": {"cell_angstrom": [10.5, 10.5, 29.0], "elements": "Si O O Si Si Si Si O O Si Si O Si O O O O O O Si O O Si O O O O Si O Si O Si O O O O O O Si O O O Si O Si O Si Si O Si O Si Si O O Si O O O O O O O Si O Si O O O O O O O O O Hf Hf Hf O O O Hf O Hf O Hf O Hf Hf Hf O O O Hf O O Hf Hf O O Hf Hf O O O Hf O O Hf O O Hf O O O O O Hf Hf O O Hf O O Hf O O Hf Hf O O O O O O O O O O O Hf O O O O Ti O O O Ti O Ti Hg O O O Ti O Ti O O Hg Ti O O O", "tags": "0001100000110101011101100110010111110111010011111000110111100100101010101212122222122221221121121121212111221112112121221122122221112112112111221111111111111111111111", "positions_angstrom": [[0.76, 0.581, 5.918], [4.452, 4.374, 8.083], [8.65, 3.185, 6.806], [4.665, 3.909, 11.804], [9.847, 5.285, 10.385], [4.683, 7.5, 6.617], [5.706, 1.906, 6.01], [0.191, 9.733, 6.624], [2.17, 0.05, 5.265], [8.631, 1.666, 6.217], [6.939, 6.009, 10.831], [4.656, 7.885, 10.393], [9.533, 9.768, 7.767], [6.113, 5.146, 16.322], [4.379, 6.017, 6.004], [0.19, 4.246, 11.317], [1.183, 1.844, 6.843], [2.602, 0.965, 11.907], [8.391, 5.357, 11.047], [10.366, 3.125, 12.502], [5.341, 3.475, 5.745], [5.696, 9.991, 9.105], [7.585, 2.986, 13.861], [3.704, 10.429, 7.52], [3.813, 7.754, 7.973], [4.805, 10.195, 11.57], [10.416, 6.898, 10.269], [9.352, 4.511, 7.41], [2.787, 3.875, 6.107], [6.584, 5.581, 14.827], [4.206, 8.718, 5.626], [7.399, 8.446, 12.548], [10.263, 9.527, 9.214], [8.753, 3.1, 12.711], [8.38, 3.425, 15.186], [5.995, 8.924, 16.184], [7.197, 1.58, 5.467], [7.129, 9.153, 11.069], [3.232, 4.36, 9.209], [5.785, 4.862, 11.042], [8.646, 0.603, 7.46], [3.507, 3.81, 10.665], [1.56, 3.396, 7.054], [2.054, 3.38, 8.599], [3.367, 7.453, 9.472], [3.957, 4.301, 13.192], [0.528, 8.5, 10.255], [4.087, 1.114, 11.343], [2.08, 8.35, 9.812], [7.62, 7.162, 7.766], [9.89, 1.242, 5.224], [4.726, 0.668, 8.55], [5.596, 9.239, 10.541], [0.8, 3.63, 13.746], [8.622, 8.436, 7.762], [1.204, 0.275, 12.4], [7.062, 6.705, 9.292], [3.953, 1.372, 9.733], [6.602, 4.316, 13.754], [9.582, 4.357, 9.006], [0.354, 4.46, 6.775], [0.655, 9.447, 11.591], [4.675, 0.869, 5.29], [4.265, 4.461, 6.459], [0.191, 1.544, 12.208], [3.661, 10.243, 5.895], [2.856, 5.919, 9.49], [8.454, 5.859, 7.181], [8.03, 6.362, 14.896], [5.608, 1.663, 7.627], [6.876, 1.561, 13.935], [6.298, 7.531, 6.878], [2.372, 5.093, 19.877], [6.5, 1.567, 23.774], [10.423, 3.208, 18.344], [5.062, 1.566, 22.248], [6.093, 1.32, 18.337], [10.318, 5.061, 22.244], [6.175, 10.315, 21.961], [8.945, 5.06, 23.712], [3.649, 6.821, 21.768], [10.312, 1.565, 22.245], [2.354, 3.508, 17.882], [5.06, 8.567, 22.253], [3.647, 10.319, 21.765], [7.648, 10.314, 23.346], [8.907, 3.306, 21.76], [3.395, 6.872, 19.5], [7.65, 6.814, 23.346], [7.651, 3.311, 23.344], [10.384, 10.4, 18.242], [0.256, 4.771, 16.309], [3.689, 8.571, 23.726], [0.989, 5.066, 18.387], [10.065, 6.682, 18.176], [8.901, 6.816, 21.761], [3.411, 10.277, 19.689], [8.986, 10.484, 19.637], [1.248, 8.566, 23.773], [10.163, 5.068, 20.118], [2.398, 6.816, 23.35], [8.877, 3.303, 19.659], [6.184, 3.314, 21.952], [10.059, 1.604, 20.26], [7.183, 6.992, 18.489], [3.564, 3.307, 19.504], [0.934, 3.313, 21.953], [6.506, 5.062, 23.773], [1.313, 1.553, 17.493], [2.868, 5.544, 15.418], [4.364, 0.214, 14.641], [2.4, 3.314, 23.347], [2.357, 1.435, 19.335], [2.028, 6.8, 17.92], [0.927, 6.816, 21.96], [4.79, 8.468, 20.057], [0.925, 10.317, 21.959], [8.786, 6.669, 19.66], [2.396, 10.317, 23.35], [8.941, 8.566, 23.716], [5.351, 6.605, 14.469], [5.922, 8.577, 18.063], [3.691, 1.566, 23.722], [3.656, 3.312, 21.764], [6.292, 5.013, 18.323], [6.176, 6.817, 21.962], [1.254, 5.063, 23.773], [10.312, 8.566, 22.246], [5.067, 5.063, 22.249], [7.972, 3.739, 17.815], [7.27, 9.864, 18.78], [9.74, 8.542, 20.04], [8.897, 10.316, 21.759], [7.61, 4.956, 19.945], [4.792, 1.519, 20.162], [6.501, 8.565, 23.776], [5.194, 3.197, 18.251], [10.196, 8.309, 16.054], [1.248, 1.569, 23.774], [7.661, 1.687, 19.547], [0.668, 8.5, 17.855], [2.641, 1.587, 15.922], [3.694, 5.065, 23.718], [8.941, 1.56, 23.718], [6.566, 1.033, 16.488], [6.136, 0.026, 14.959], [2.189, 8.676, 19.542], [1.489, 10.301, 13.926], [10.286, 1.857, 16.23], [2.735, 10.149, 15.271], [5.034, 2.301, 11.919], [9.47, 7.466, 14.626], [3.498, 2.901, 14.611], [4.619, 6.866, 17.783], [0.39, 6.479, 14.021], [3.225, 8.318, 15.393], [1.217, 5.113, 14.782], [6.768, 6.991, 12.108], [9.438, 3.37, 16.578], [4.674, 10.316, 18.16], [4.855, 5.147, 19.94], [7.863, 1.76, 10.266], [4.136, 6.857, 15.791], [6.658, 9.28, 13.679], [1.963, 10.003, 17.022], [8.931, 8.306, 13.064]]}, "structure_after_r2SCAN": {"cell_angstrom": [10.5, 10.5, 29.0], "elements": "Si O O Si Si Si Si O O Si Si O Si O O O O O O Si O O Si O O O O Si O Si O Si O O O O O O Si O O O Si O Si O Si Si O Si O Si Si O O Si O O O O O O O Si O Si O O O O O O O O O Hf Hf Hf O O O Hf O Hf O Hf O Hf Hf Hf O O O Hf O O Hf Hf O O Hf Hf O O O Hf O O Hf O O Hf O O O O O Hf Hf O O Hf O O Hf O O Hf Hf O O O O O O O O O O O Hf O O O O Ti O O O Ti O Ti Hg O O O Ti O Ti O O Hg Ti O O O", "tags": "0001100000110101011101100110010111110111010011111000110111100100101010101212122222122221221121121121212111221112112121221122122221112112112111221111111111111111111111", "positions_angstrom": [[0.76, 0.581, 5.918], [4.452, 4.374, 8.083], [8.65, 3.185, 6.806], [4.728, 3.898, 11.737], [9.851, 5.315, 10.349], [4.683, 7.5, 6.617], [5.706, 1.906, 6.01], [0.191, 9.733, 6.624], [2.17, 0.05, 5.265], [8.631, 1.666, 6.217], [6.957, 6.042, 10.809], [4.657, 7.893, 10.392], [9.533, 9.768, 7.767], [6.34, 5.052, 16.235], [4.379, 6.017, 6.004], [0.191, 4.249, 11.263], [1.183, 1.844, 6.843], [2.645, 0.968, 11.934], [8.416, 5.412, 11.073], [10.378, 3.064, 12.344], [5.341, 3.475, 5.745], [5.718, 10.012, 9.098], [7.635, 3.254, 13.806], [3.704, 10.429, 7.52], [3.813, 7.754, 7.973], [4.874, 10.217, 11.572], [10.431, 6.903, 10.233], [9.352, 4.511, 7.41], [2.787, 3.875, 6.107], [6.531, 5.756, 14.806], [4.206, 8.718, 5.626], [7.504, 8.477, 12.473], [10.26, 9.536, 9.219], [8.686, 2.957, 12.478], [8.69, 3.779, 14.878], [6.142, 9.032, 15.996], [7.197, 1.58, 5.467], [7.182, 9.235, 10.994], [3.237, 4.351, 9.201], [5.814, 4.888, 10.98], [8.646, 0.603, 7.46], [3.534, 3.771, 10.648], [1.56, 3.396, 7.054], [2.054, 3.38, 8.599], [3.37, 7.438, 9.459], [4.101, 4.232, 13.166], [0.553, 8.497, 10.222], [4.108, 1.122, 11.325], [2.088, 8.338, 9.759], [7.62, 7.162, 7.766], [9.89, 1.242, 5.224], [4.726, 0.668, 8.55], [5.591, 9.233, 10.504], [0.75, 3.459, 13.635], [8.622, 8.436, 7.762], [1.233, 0.265, 12.356], [7.077, 6.747, 9.3], [3.924, 1.338, 9.729], [6.722, 4.593, 13.613], [9.582, 4.357, 9.006], [0.354, 4.46, 6.775], [0.745, 9.436, 11.551], [4.675, 0.869, 5.29], [4.265, 4.461, 6.459], [0.174, 1.485, 12.0], [3.661, 10.243, 5.895], [2.879, 5.904, 9.528], [8.454, 5.859, 7.181], [7.863, 6.737, 14.818], [5.608, 1.663, 7.627], [6.891, 1.849, 13.977], [6.298, 7.531, 6.878], [2.341, 5.066, 19.747], [6.466, 1.516, 23.636], [10.389, 3.165, 18.195], [5.028, 1.515, 22.111], [6.074, 1.329, 18.31], [10.283, 5.01, 22.106], [6.14, 10.264, 21.824], [8.911, 5.009, 23.575], [3.614, 6.77, 21.631], [10.278, 1.514, 22.108], [2.311, 3.464, 17.77], [5.025, 8.516, 22.116], [3.612, 10.268, 21.628], [7.613, 10.263, 23.209], [8.872, 3.255, 21.623], [3.408, 6.809, 19.381], [7.616, 6.762, 23.209], [7.616, 3.26, 23.207], [10.353, 10.349, 18.113], [0.167, 4.691, 16.255], [3.655, 8.52, 23.588], [0.973, 5.028, 18.257], [10.1, 6.675, 18.053], [8.866, 6.765, 21.624], [3.393, 10.226, 19.534], [8.96, 10.424, 19.534], [1.214, 8.515, 23.636], [10.127, 5.006, 19.96], [2.363, 6.765, 23.213], [8.864, 3.218, 19.553], [6.149, 3.263, 21.815], [10.054, 1.551, 20.084], [7.168, 6.982, 18.408], [3.504, 3.26, 19.398], [0.9, 3.262, 21.816], [6.472, 5.011, 23.636], [1.223, 1.504, 17.439], [2.654, 5.445, 15.216], [4.367, 0.218, 14.648], [2.365, 3.262, 23.21], [2.318, 1.39, 19.227], [2.106, 6.715, 17.688], [0.892, 6.764, 21.823], [4.788, 8.424, 19.871], [0.89, 10.266, 21.822], [8.793, 6.627, 19.534], [2.361, 10.266, 23.212], [8.907, 8.514, 23.579], [5.156, 6.616, 14.607], [5.931, 8.544, 17.941], [3.656, 1.515, 23.585], [3.621, 3.261, 21.627], [6.258, 4.974, 18.222], [6.141, 6.765, 21.825], [1.219, 5.012, 23.636], [10.277, 8.515, 22.108], [5.032, 5.012, 22.112], [7.87, 3.459, 17.695], [7.273, 9.846, 18.59], [9.748, 8.497, 19.882], [8.862, 10.265, 21.622], [7.606, 4.89, 19.737], [4.742, 1.459, 20.008], [6.467, 8.514, 23.639], [5.139, 3.183, 18.164], [10.282, 8.326, 15.922], [1.214, 1.518, 23.637], [7.603, 1.604, 19.586], [0.675, 8.482, 17.814], [2.534, 1.598, 15.841], [3.66, 5.013, 23.581], [8.906, 1.509, 23.582], [6.525, 1.141, 16.433], [6.134, 0.027, 15.071], [2.18, 8.59, 19.4], [1.431, 10.353, 13.897], [10.141, 1.729, 16.134], [2.708, 10.208, 15.242], [5.166, 2.284, 11.786], [9.486, 7.532, 14.541], [3.432, 2.908, 14.562], [4.655, 6.794, 17.609], [0.166, 6.325, 13.878], [3.09, 8.338, 15.36], [0.997, 4.981, 14.687], [6.754, 7.09, 12.059], [9.346, 3.24, 16.499], [4.694, 10.277, 18.017], [4.829, 5.141, 19.814], [7.765, 0.966, 12.06], [3.773, 6.796, 15.81], [6.882, 9.602, 13.459], [1.993, 10.016, 17.003], [9.032, 8.359, 12.899]]}, "run_times": ["melt and quench of 2 cells with the learned potential PET-MAD, 64 runs (166 atoms): 3,304 to 5,383 s each on 4 vCPUs (AMD EPYC, Intel Xeon).", "r²SCAN relaxation, 123 runs (166 atoms): 114 to 1,283 s each on 16 vCPUs (AMD EPYC, Intel Xeon).", "HSE06 single point, 4 runs (166 atoms): 434 to 530 s each on 16 vCPUs (AMD EPYC)."]}